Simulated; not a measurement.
{"material": "amorphous Hf₇₇Al₁₅Zr₈ oxynitride with 42% N", "nominal_atomic_percent": {"Al": 5.79, "Hf": 29.72, "N": 25.79, "O": 35.61, "Zr": 3.09}, "how_its_cells_were_made": "The learned potential PET-MAD-S 1.6 cooled 6 melts of about 100 atoms (starting temperature 4300 to 4500 K) at 94 to 99 K/ps, with its pressure corrected to DFT's, to 45% of their starting temperature, and then to 300 K in a few ps. VASP, in r²SCAN+rVV10 without spin, then relaxed each glass's atoms and volume at 0 K. Springs kept the hot anions from pairing. So fast a quench leaves more disorder than a real glass has, and the composition may really crystallise or unmix.", "cell": "Number 6 of 6. One cell's values scatter about the glass's.", "atoms_in_the_cell": {"Al": 5, "Hf": 29, "N": 25, "O": 34, "Zr": 3}, "structure": {"method": "A learned potential's quench, last relaxed in r²SCAN+rVV10 by our DFT code.", "cubic_cell_side_angstrom": 10.547, "positions_angstrom": {"Al": [[2.23, 2.19, 0.07], [2.14, 3.98, 8.22], [0.56, 1.87, 5.2], [9.96, 6.89, 4.57], [3.96, 3.44, 2.18]], "Hf": [[3.86, 10.29, 4.98], [6.55, 8.88, 10.51], [1.45, 8.3, 3.13], [4.59, 0.57, 9.06], [6.56, 0.71, 6.65], [6.44, 0.79, 2.35], [4.51, 6.39, 9.51], [4.99, 8.33, 7.22], [2.69, 3.55, 5.38], [9.67, 3.83, 0.18], [0.78, 1.16, 8.03], [5.77, 3.25, 10.37], [9.05, 3.68, 3.92], [6.81, 8.65, 3.72], [7.69, 5.99, 8.93], [2.16, 1.15, 2.85], [9.65, 9.88, 4.92], [7.97, 1.15, 9.79], [9.87, 0.14, 1.71], [6.71, 5.88, 1.98], [8.54, 9.07, 8.04], [4.22, 8.19, 1.8], [1.32, 4.92, 2.45], [1.51, 6.39, 9.61], [2.17, 9.44, 10.17], [5.73, 3.78, 7.29], [5.91, 3.57, 3.99], [4.06, 6.34, 4.45], [7.46, 6.14, 5.66]], "N": [[0.23, 0.79, 3.51], [0.34, 8.88, 1.37], [8.18, 10.03, 6.27], [5.87, 9.44, 1.97], [2.26, 3.13, 1.68], [3.88, 4.26, 3.83], [6.91, 10.08, 8.76], [0.55, 8.26, 5.06], [6.14, 7.46, 8.65], [7.4, 5.0, 3.76], [5.45, 7.12, 3.17], [2.44, 0.38, 8.79], [4.71, 10.39, 6.97], [3.0, 9.73, 2.99], [9.5, 5.34, 5.29], [4.34, 9.5, 10.27], [5.5, 4.23, 1.58], [2.69, 6.73, 2.83], [5.83, 4.83, 9.08], [0.43, 5.6, 0.57], [6.28, 2.03, 8.31], [1.12, 2.9, 6.86], [3.42, 7.24, 7.96], [1.05, 5.54, 7.75], [2.69, 1.48, 4.84]], "O": [[8.38, 10.18, 3.25], [7.6, 4.7, 7.11], [6.12, 1.22, 0.36], [6.1, 7.75, 5.64], [4.76, 1.9, 2.76], [3.47, 8.27, 5.46], [5.54, 5.14, 5.61], [7.51, 2.38, 3.24], [9.35, 4.62, 8.89], [0.97, 8.26, 8.9], [9.73, 1.73, 0.44], [6.05, 2.45, 5.65], [8.1, 10.27, 0.7], [9.59, 0.27, 8.71], [3.66, 3.69, 7.22], [10.5, 6.58, 2.94], [5.58, 7.07, 0.59], [0.38, 0.36, 6.21], [5.81, 10.44, 4.43], [3.92, 2.31, 10.06], [8.18, 5.54, 0.49], [8.53, 7.1, 7.34], [9.42, 2.59, 5.57], [1.1, 2.91, 9.45], [7.79, 3.1, 10.37], [2.9, 7.44, 0.19], [2.39, 5.69, 5.5], [0.95, 3.6, 4.18], [8.48, 7.88, 9.9], [8.48, 7.8, 4.62], [7.89, 7.64, 2.08], [9.96, 3.93, 2.19], [2.97, 4.95, 9.55], [1.68, 0.62, 0.83]], "Zr": [[1.81, 7.21, 6.7], [9.57, 7.22, 1.08], [9.99, 4.33, 6.97]]}}, "density": {"method": "The volume that VASP's r²SCAN+rVV10 gave after the learned potential's quench.", "known_error": "It was 4% from the measured density (root mean square) in 45 oxide glasses and dense films.", "g_per_cm3": 9.17}, "thermal_conductivity": {"method": "Calculated by the harmonic theory of Allen and Feldman, in r²SCAN+rVV10 without spin, by our plane-wave PAW DFT code. That relaxed the cell's atoms again at its volume, to 0.003 eV/Å, and found its force constants by perturbation theory, at 500 eV and Γ. They were interpolated to 4×4×4 wavevectors, with the long-ranged forces of the Born charges. A mode's diffusivity sums its couplings to the others by the heat flux, and we gave that sum's delta function a Gaussian's standard deviation of 1.3 meV, which is four spacings of the lower half of the modes. The modes have Bose–Einstein statistics, and the structure is frozen at every temperature. Anharmonicity, the long free paths of sound waves, any electrons' heat and a film's interfaces are left out.", "known_error": "It usually reads low, and it failed its check on films. For about 55 bulk oxide glasses at room temperature, it gave a median 0.8 of the measured value, and 0.65 to 1.1 for eight in ten. About a quarter of those were measured as diffusivities, which we multiplied by our own heat capacities. For 19 oxide and nitride films the median was 0.8 too, but that range was 0.5 to 1.6, and it predicted the changes between one laboratory's films no better than assuming none. In–Zn and In–Ga–Zn oxides read 0.45 to 0.75, and no oxide of Hf or Zr could be checked. Other temperatures are nearly unchecked, and the cold values can be much lower still, as Si₃N₄'s was at 100 K.", "at_300_k_w_per_m_k": 0.837, "along_x_y_and_z_at_300_k_w_per_m_k": [0.795, 0.835, 0.882], "by_temperature_w_per_m_k": {"100 K": 0.404, "150 K": 0.559, "200 K": 0.681, "250 K": 0.771, "300 K": 0.837, "400 K": 0.921, "500 K": 0.968, "600 K": 0.996}}, "dielectric_response": {"method": "Perturbation theory in r²SCAN+rVV10 by our DFT code, on a shifted 2×2×2 mesh, with the ions' part from the harmonic modes at Γ. One soft mode can dominate that part in a cell.", "known_error": "These weren't themselves checked against measurements. In 356 oxide cells both constants were a median 2% above those of a method in VASP, whose static constant erred by about 25% against measured oxides. That one was 1.6 to 1.8 times too high for five of nine films with much La or Zr, and only 0.4 to 0.6 of the four highest measured constants, those of Nb₂O₅, SrTa₂O₆, LaLuO₃ and a bismuth borate.", "electronic_dielectric_constant": 5.7, "static_dielectric_constant": 25.5, "mean_born_charges_e": {"Al": 2.85, "Hf": 4.89, "N": -3.26, "O": -2.65, "Zr": 5.18}}, "run_times": ["r²SCAN+rVV10 relaxation, perturbation theory with a field and Allen–Feldman sums in our DFT code (96 atoms): 751 s on 16 vCPUs (AMD EPYC)."]}